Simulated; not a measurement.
{"formula": "Ca4AsPO", "space_group": "I4mm", "property": "point defect", "of": {"defect": "interstitial H"}, "method": {"name": "HSE06 supercell at one k-point, with the atoms held where r²SCAN left them after a search in PBEsol, and corrected for its size", "program": "VASP 6.6.1, with our DFT code for the band gap and the permittivities, and pydefect 0.10.1 for the correction", "known_error": "Hydrogen's levels were 0.09 eV from measured ones on average in eight semiconductors."}, "notes": ["Charges from +1 to −1 were calculated, in a supercell of 49 atoms whose images lie 10.1 Å apart. There, at one mean-value k-point, away from Γ, VASP relaxed 13 defect structures with PBEsol, and then, with r²SCAN, the best at each charge that the defect held. A relaxation stops, often at its first step in the second functional, once it is predicted to gain under 4 meV more in the first or 8 meV in the second, and that gain is counted. One that runs out of steps may have up to 50 meV left. The size correction (after Kumagai and Oba) uses a static permittivity of 21 to 24 by axis.", "Only its likeliest places were calculated, so a lower one may have been missed. Only the nearest neighbours are listed, so longer bonds may be left out.", "The remaining notes are on the crystal's structure and ground state.", "The gap in r²SCAN is typically 20 to 30% too narrow, by our tests."], "values": {"host_band_gap_eV": 2.03, "stable_charges": [1, -1], "transition_levels": [{"charges": "+1/-1", "above_valence_band_eV": 1.18, "below_conduction_band_eV": 0.85}]}, "structure": {"cell": {"a": 4.508, "c": 15.245}, "sites": [["Ca", "2a", 0, 0, 0], ["Ca", "2a", 0, 0, 0.3455], ["Ca", "4b", 0, 0.5, 0.1679], ["As", "2a", 0, 0, 0.8071], ["P", "2a", 0, 0, 0.5342], ["O", "2a", 0, 0, 0.164]], "relaxed_in": "r²SCAN", "starting_structure": "a calculated one from the Alexandria database"}, "ground_state": {"method": "r²SCAN", "program": "our DFT code", "energy_above_hull_meV_per_atom": 1, "magnetic_order": "none"}, "notes_on_the_results": {"notes": ["VASP then ran HSE06 on four of the defect's structures and on the perfect cell, with the atoms held. Those are the states that were stable in r²SCAN or might become so, and the hybrid hasn't tested any other charge. The valence-band top is the perfect cell's highest level, moved by r²SCAN's step from its k-point to the true top, and the gap of 2.0 eV is HSE06's by our DFT code.", "As the Fermi level rises through the gap, the defect's charge goes from +1 to −1. (+1/−1) lies 1.18 eV above the valence-band top and 0.85 eV below the conduction-band bottom. It takes more than one electron at once (negative U), and there the charge 0 lies 0.74 eV higher.", "Counting from the valence-band top, the study from r²SCAN's energies, in the same gap, has (+1/−1) at 1.12 eV.", "At a charge of +1, it has 1 P at 1.46 Å. At a charge of −1, it has 4 Ca at 2.27 to 2.30 Å."]}, "run_times": {"this_property": ["Our DFT code, r²SCAN single point (7 atoms, 75 k-points): 5 s on 4 vCPUs (Intel Xeon).", "Our DFT code, HSE06 single point with band energies (7 atoms, 75 k-points, bands at 1 k-point): 16 s on 16 vCPUs (AMD EPYC).", "Our DFT code, r²SCAN single point with band energies (7 atoms, 147 k-points, bands at 4 k-points): 6 s on 4 vCPUs (Intel Xeon).", "Our DFT code, r²SCAN DFPT Γ-point phonons, permittivity and Born charges with their ground state (7 atoms, 100 k-points, 600-point k-mesh for the density and further k-points of its own for the field's response): 45 s on 16 vCPUs (Intel Xeon).", "pydefect, finite-size charge corrections, 22 runs: 2 to 4 s each on 4 vCPUs, summing to 62 s.", "Its runs, timed or not, include those on the perfect crystal, and the semilocal search for the defect's structures."]}}